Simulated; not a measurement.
{"formula": "RbK2OBr", "space_group": "P4/mmm", "property": "orbital make-up of the electronic states", "method": {"name": "r²SCAN+rVV10, with Löwdin's projections of the states", "program": "our DFT code", "known_error": "In our tests on 61 crystals, our DFT code and VASP agreed within 0.05 eV on a centre and 1 point on a share nine times in ten, but another choice of orbitals often changes a share by 10 to 60% of itself, and typically moves a centre by 0.1 eV, or by 0.3 for an early metal's d and 0.7 for a metal's p."}, "notes": ["Our DFT code projects the states on free atoms' orbitals, made orthogonal by Löwdin's method, and our own script averages over energy, so counts and shares are approximate.", "A shell's centre is the mean energy of the middle 80% of its filled states, over all its element's atoms, and its marks are the means around their 10% and 90% points. Its count includes its share of the bonds, so a formally empty shell has one too.", "What a shell has below the lowest energy that is counted, as in the 2s bands of N, O and F, is left out, so its count can be short.", "Energies are from the valence-band top, and states are counted down to −12 eV, or −17 for Rb 4p and K 3p. A shell may have gaps between its marks, so its centre is a mean and needn't be a level. Weight in a distant band can pull a mark far out, and the centre too.", "The shares of the highest filled and the lowest empty state are means over any states that are degenerate with them. Those within 0.3 eV can differ, since a flatter band nearby can outweigh that state.", "These states are calculated without spin–orbit coupling, which would split Br 4p and Rb 4p."], "caution": "Some of these results are doubtful; see the notes after them.", "values": {"filled_shells": {"Rb 4p": {"electrons_per_atom": 6.0, "centre_eV": -11.57, "lower_mark_eV": -11.8, "upper_mark_eV": -11.1}, "K 3p": {"electrons_per_atom": 6.0, "centre_eV": -14.32, "lower_mark_eV": -14.6, "upper_mark_eV": -13.7}, "O 2p": {"electrons_per_atom": 5.4, "centre_eV": -0.66, "lower_mark_eV": -1.0, "upper_mark_eV": -0.2}, "Br 4p": {"electrons_per_atom": 5.7, "centre_eV": -4.29, "lower_mark_eV": -4.5, "upper_mark_eV": -4.2}}, "shares_within_0.3_eV_of_the_valence_band_top_percent": {"O 2p": 93, "the rest": 7}, "shares_within_0.3_eV_of_the_conduction_band_bottom_percent": {"O 2p": 2, "Br 4p": 1, "the rest": 96}, "shares_of_the_highest_filled_state_percent": {"O 2p": 94, "the rest": 6}, "shares_of_the_lowest_empty_state_percent": {"the rest": 100}}, "structure": {"cell": {"a": 5.155, "c": 5.444}, "sites": [["Rb", "1a", 0, 0, 0], ["K", "2e", 0, 0.5, 0.5], ["O", "1b", 0, 0, 0.5], ["Br", "1c", 0.5, 0.5, 0]], "relaxed_in": "r²SCAN+rVV10", "starting_structure": "a calculated one from the Alexandria database"}, "ground_state": {"method": "r²SCAN+rVV10", "program": "our DFT code", "energy_above_hull_meV_per_atom": 31, "magnetic_order": "none"}, "notes_on_the_results": {"notes": ["The highest energy at which Rb 4p holds most of the states is −10.92 eV, and the next band begins 6.35 eV above that. The highest energy at which K 3p holds most of the states is −13.32 eV, and the next band begins 1.50 eV above that.", "The rest of the states lies in shells that aren't named, such as most elements' outer s, or in no orbital, as between the atoms. At the conduction-band bottom it is so large that the named shells are a poor description. Most metals' empty p shells aren't projected on, so their neighbours' counts and shares take in part of that weight.", "The remaining notes are on the crystal's structure and ground state.", "At its size, the gap in r²SCAN+rVV10 is typically 20 to 40% too narrow, by our tests, and can be under half the real one."]}, "run_times": {"this_property": ["Our DFT code, r²SCAN+rVV10 single point with density of states (5 atoms, 5×5×5 k-mesh, 1,210-point k-mesh for the density of states): 24 s on 4 vCPUs (Intel Xeon)."]}}